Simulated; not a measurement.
{"formula": "WCrIr6", "space_group": "P4/mmm", "property": "Bader charges", "method": {"name": "r²SCAN, with Bader's analysis of the density", "program": "our DFT code", "known_error": "In our tests on over 100 crystals, our DFT code's and VASP's mean charges of an element differed by 0.01 e in the median, and by about 0.3 e at most, in perchlorates, where our DFT code's match a calculation with all the electrons."}, "notes": ["A Bader charge is not an oxidation state: in a salt it's usually smaller, and in an alloy it also counts how the atoms share the space.", "Our own script averages the atoms' charges, and gives any maximum of the density on a bond between two like atoms of a non-metal or metalloid to those atoms.", "Electrons between the atoms, as in an electride, count as an atom's unless the density has a maximum there.", "The values leave out spin–orbit coupling.", "The remaining notes are on the crystal's structure and ground state.", "r²SCAN puts the magnetic metals Cr, Fe and Co too low in energy beside many of their compounds, so one that has been made can seem unstable, most of all where that element is among its competing phases.", "r²SCAN can give a metal moments that are too large, or that the real one lacks, and can choose the wrong order."], "values": {"mean_charges_e": {"W": 1.36, "Cr": 1.15, "Ir": -0.42}, "mean_basin_volumes_Å3": {"W": 11.8, "Cr": 9.0, "Ir": 15.5}}, "structure": {"cell": {"a": 5.435, "c": 3.843}, "sites": [["W", "1a", 0, 0, 0], ["Cr", "1c", 0.5, 0.5, 0], ["Ir", "2f", 0, 0.5, 0], ["Ir", "4k", 0.2496, 0.2496, 0.5]], "relaxed_in": "r²SCAN", "starting_structure": "a calculated one from the Alexandria database"}, "ground_state": {"method": "r²SCAN", "program": "our DFT code", "energy_above_hull_meV_per_atom": 2, "magnetic_order": "ferromagnetic"}, "run_times": {"this_property": ["Our DFT code, r²SCAN single point with Bader charges (8 atoms, 784 k-points, spin-polarised): 37 s on 4 vCPUs (AMD EPYC)."]}}